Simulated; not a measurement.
{"formula": "SnTa(PO4)3", "space_group": "R3c", "property": "infrared spectrum", "method": {"name": "r²SCAN, from the harmonic vibrations at Γ and the Born charges", "program": "dft", "known_error": "In our tests of r²SCAN on 200 measured infrared and Raman lines of 41 crystals, half of the frequencies were within 1.6% and nine in ten within 7%, soft ones worst, but no intensity was compared with a measurement."}, "notes": ["By symmetry, the optical modes are 16A1 + 33E, seen in both Raman and infrared spectra; and 17A2, seen in neither.", "Only a few kinds of bond are examined in naming a mode's motion, so it may also stretch others.", "The lines are at their harmonic, transverse frequencies, and a negative one is imaginary. Stability away from Γ wasn't calculated. Intensities are areas, averaged over directions and for a mole of the formula as it's written. A relative one has the largest as 100, and is null where symmetry forbids the line. Brackets give the direction of the field that is absorbed. Only the main shares of the kinetic energy are given.", "The values leave out spin–orbit coupling.", "The remaining notes are on the crystal's structure and ground state.", "In a wide-gap oxide of Ti, V, Nb, Ta, Mo or W, the gap in r²SCAN is typically 0 to 15% below the measured edge of absorption, by our tests."], "caution": "Some of these results are doubtful; see the notes after them.", "values": {"infrared_active_lines": 49, "strongest_line_cm-1": null, "as_calculated_for_the_unstable_structure": {"strongest_line_cm-1": 933, "its_intensity_km_per_mol": 5762, "total_intensity_km_per_mol": 20314, "highest_polar_longitudinal_frequency_cm-1": 1267, "lines": [{"frequency_cm-1": -48, "symmetry": "A2", "relative_intensity": null, "raman_active": false, "kinetic_energy": "O 96%", "motion": "turns PO₄ groups"}, {"frequency_cm-1": 18, "symmetry": "E (⊥ c)", "relative_intensity": 0, "raman_active": true, "kinetic_energy": "O 86%", "motion": "turns PO₄ groups"}, {"frequency_cm-1": 100, "symmetry": "E (⊥ c)", "relative_intensity": 0, "raman_active": true, "kinetic_energy": "O 84%", "motion": "turns PO₄ groups"}, {"frequency_cm-1": 101, "symmetry": "A1 (∥ c)", "relative_intensity": 0, "raman_active": true, "kinetic_energy": "O 45%, Sn 28%, Ta 25%"}, {"frequency_cm-1": 114, "symmetry": "E (⊥ c)", "relative_intensity": 0, "raman_active": true, "kinetic_energy": "O 81%", "motion": "turns PO₄ groups"}, {"frequency_cm-1": 125, "symmetry": "E (⊥ c)", "relative_intensity": 0, "raman_active": true, "kinetic_energy": "O 33%, Ta 27%, Sn 24%"}, {"frequency_cm-1": 141, "symmetry": "A2", "relative_intensity": null, "raman_active": false, "kinetic_energy": "Ta 46%, O 31%, P 15%"}, {"frequency_cm-1": 143, "symmetry": "A1 (∥ c)", "relative_intensity": 0, "raman_active": true, "kinetic_energy": "O 87%", "motion": "turns PO₄ groups"}, {"frequency_cm-1": 148, "symmetry": "E (⊥ c)", "relative_intensity": 1, "raman_active": true, "kinetic_energy": "O 44%, Ta 38%, P 18%"}, {"frequency_cm-1": 153, "symmetry": "A1 (∥ c)", "relative_intensity": 0, "raman_active": true, "kinetic_energy": "O 68%, P 17%"}, {"frequency_cm-1": 157, "symmetry": "A2", "relative_intensity": null, "raman_active": false, "kinetic_energy": "O 67%, Sn 24%"}, {"frequency_cm-1": 161, "symmetry": "E (⊥ c)", "relative_intensity": 0, "raman_active": true, "kinetic_energy": "O 46%, Sn 27%, P 18%"}, {"frequency_cm-1": 163, "symmetry": "A1 (∥ c)", "relative_intensity": 1, "raman_active": true, "kinetic_energy": "O 74%, P 19%", "motion": "shifts PO₄ groups"}, {"frequency_cm-1": 191, "symmetry": "E (⊥ c)", "relative_intensity": 2, "raman_active": true, "kinetic_energy": "O 67%, Sn 20%"}, {"frequency_cm-1": 201, "symmetry": "E (⊥ c)", "relative_intensity": 2, "raman_active": true, "kinetic_energy": "O 88%", "motion": "turns PO₄ groups"}, {"frequency_cm-1": 205, "symmetry": "A2", "relative_intensity": null, "raman_active": false, "kinetic_energy": "O 78%"}, {"frequency_cm-1": 227, "symmetry": "E (⊥ c)", "relative_intensity": 9, "raman_active": true, "kinetic_energy": "O 55%, Ta 21%, Sn 18%"}, {"frequency_cm-1": 231, "symmetry": "A1 (∥ c)", "relative_intensity": 8, "raman_active": true, "kinetic_energy": "O 76%"}, {"frequency_cm-1": 232, "symmetry": "A2", "relative_intensity": null, "raman_active": false, "kinetic_energy": "O 44%, Ta 35%, Sn 17%"}, {"frequency_cm-1": 236, "symmetry": "E (⊥ c)", "relative_intensity": 2, "raman_active": true, "kinetic_energy": "O 89%", "motion": "turns PO₄ groups"}, {"frequency_cm-1": 236, "symmetry": "A2", "relative_intensity": null, "raman_active": false, "kinetic_energy": "O 63%, Sn 31%"}, {"frequency_cm-1": 256, "symmetry": "E (⊥ c)", "relative_intensity": 0, "raman_active": true, "kinetic_energy": "O 44%, Sn 31%, Ta 22%"}, {"frequency_cm-1": 299, "symmetry": "A1 (∥ c)", "relative_intensity": 5, "raman_active": true, "kinetic_energy": "O 87%"}, {"frequency_cm-1": 300, "symmetry": "A2", "relative_intensity": null, "raman_active": false, "kinetic_energy": "O 82%", "motion": "shifts PO₄ groups"}, {"frequency_cm-1": 304, "symmetry": "E (⊥ c)", "relative_intensity": 4, "raman_active": true, "kinetic_energy": "O 87%"}, {"frequency_cm-1": 311, "symmetry": "E (⊥ c)", "relative_intensity": 12, "raman_active": true, "kinetic_energy": "O 90%"}, {"frequency_cm-1": 326, "symmetry": "E (⊥ c)", "relative_intensity": 17, "raman_active": true, "kinetic_energy": "O 87%"}, {"frequency_cm-1": 352, "symmetry": "A1 (∥ c)", "relative_intensity": 10, "raman_active": true, "kinetic_energy": "O 84%, Sn 15%"}, {"frequency_cm-1": 366, "symmetry": "E (⊥ c)", "relative_intensity": 0, "raman_active": true, "kinetic_energy": "O 92%"}, {"frequency_cm-1": 379, "symmetry": "A2", "relative_intensity": null, "raman_active": false, "kinetic_energy": "O 86%", "motion": "shifts PO₄ groups"}, {"frequency_cm-1": 389, "symmetry": "E (⊥ c)", "relative_intensity": 3, "raman_active": true, "kinetic_energy": "O 86%"}, {"frequency_cm-1": 406, "symmetry": "E (⊥ c)", "relative_intensity": 0, "raman_active": true, "kinetic_energy": "O 96%", "motion": "bends PO₄ groups"}, {"frequency_cm-1": 413, "symmetry": "A1 (∥ c)", "relative_intensity": 0, "raman_active": true, "kinetic_energy": "O 95%", "motion": "bends PO₄ groups"}, {"frequency_cm-1": 413, "symmetry": "E (⊥ c)", "relative_intensity": 0, "raman_active": true, "kinetic_energy": "O 96%", "motion": "bends PO₄ groups"}, {"frequency_cm-1": 431, "symmetry": "A2", "relative_intensity": null, "raman_active": false, "kinetic_energy": "O 89%", "motion": "bends PO₄ groups"}, {"frequency_cm-1": 431, "symmetry": "E (⊥ c)", "relative_intensity": 0, "raman_active": true, "kinetic_energy": "O 95%", "motion": "bends PO₄ groups"}, {"frequency_cm-1": 440, "symmetry": "A2", "relative_intensity": null, "raman_active": false, "kinetic_energy": "O 95%", "motion": "bends PO₄ groups"}, {"frequency_cm-1": 442, "symmetry": "A1 (∥ c)", "relative_intensity": 0, "raman_active": true, "kinetic_energy": "O 95%", "motion": "bends PO₄ groups"}, {"frequency_cm-1": 538, "symmetry": "E (⊥ c)", "relative_intensity": 0, "raman_active": true, "kinetic_energy": "O 59%, P 40%", "motion": "bends PO₄ groups"}, {"frequency_cm-1": 555, "symmetry": "A1 (∥ c)", "relative_intensity": 0, "raman_active": true, "kinetic_energy": "P 48%, O 45%", "motion": "bends PO₄ groups"}, {"frequency_cm-1": 559, "symmetry": "E (⊥ c)", "relative_intensity": 0, "raman_active": true, "kinetic_energy": "P 52%, O 46%", "motion": "bends PO₄ groups"}, {"frequency_cm-1": 566, "symmetry": "A2", "relative_intensity": null, "raman_active": false, "kinetic_energy": "O 56%, P 44%", "motion": "bends PO₄ groups"}, {"frequency_cm-1": 572, "symmetry": "E (⊥ c)", "relative_intensity": 1, "raman_active": true, "kinetic_energy": "O 50%, P 45%", "motion": "bends PO₄ groups"}, {"frequency_cm-1": 584, "symmetry": "A2", "relative_intensity": null, "raman_active": false, "kinetic_energy": "P 51%, O 49%", "motion": "bends PO₄ groups"}, {"frequency_cm-1": 585, "symmetry": "E (⊥ c)", "relative_intensity": 0, "raman_active": true, "kinetic_energy": "O 54%, P 39%", "motion": "bends PO₄ groups"}, {"frequency_cm-1": 589, "symmetry": "A1 (∥ c)", "relative_intensity": 0, "raman_active": true, "kinetic_energy": "O 55%, P 38%", "motion": "bends PO₄ groups"}, {"frequency_cm-1": 626, "symmetry": "A1 (∥ c)", "relative_intensity": 5, "raman_active": true, "kinetic_energy": "O 58%, P 42%", "motion": "bends PO₄ groups"}, {"frequency_cm-1": 631, "symmetry": "E (⊥ c)", "relative_intensity": 0, "raman_active": true, "kinetic_energy": "O 60%, P 38%", "motion": "bends PO₄ groups"}, {"frequency_cm-1": 653, "symmetry": "E (⊥ c)", "relative_intensity": 0, "raman_active": true, "kinetic_energy": "O 62%, P 34%", "motion": "bends PO₄ groups"}, {"frequency_cm-1": 659, "symmetry": "A2", "relative_intensity": null, "raman_active": false, "kinetic_energy": "O 62%, P 32%", "motion": "bends PO₄ groups"}, {"frequency_cm-1": 933, "symmetry": "E (⊥ c)", "relative_intensity": 100, "raman_active": true, "kinetic_energy": "O 64%, P 36%", "motion": "stretches P–O antisymmetrically"}, {"frequency_cm-1": 944, "symmetry": "A1 (∥ c)", "relative_intensity": 51, "raman_active": true, "kinetic_energy": "O 65%, P 35%", "motion": "stretches P–O antisymmetrically"}, {"frequency_cm-1": 955, "symmetry": "E (⊥ c)", "relative_intensity": 0, "raman_active": true, "kinetic_energy": "O 72%, P 28%", "motion": "stretches P–O antisymmetrically"}, {"frequency_cm-1": 1007, "symmetry": "E (⊥ c)", "relative_intensity": 19, "raman_active": true, "kinetic_energy": "O 76%, P 24%", "motion": "stretches P–O antisymmetrically"}, {"frequency_cm-1": 1028, "symmetry": "A2", "relative_intensity": null, "raman_active": false, "kinetic_energy": "O 79%, P 21%", "motion": "stretches P–O"}, {"frequency_cm-1": 1044, "symmetry": "E (⊥ c)", "relative_intensity": 8, "raman_active": true, "kinetic_energy": "O 79%, P 20%", "motion": "stretches P–O"}, {"frequency_cm-1": 1104, "symmetry": "E (⊥ c)", "relative_intensity": 2, "raman_active": true, "kinetic_energy": "O 65%, P 35%", "motion": "stretches P–O antisymmetrically"}, {"frequency_cm-1": 1119, "symmetry": "E (⊥ c)", "relative_intensity": 0, "raman_active": true, "kinetic_energy": "O 89%", "motion": "stretches P–O"}, {"frequency_cm-1": 1124, "symmetry": "A1 (∥ c)", "relative_intensity": 2, "raman_active": true, "kinetic_energy": "O 97%", "motion": "stretches P–O"}, {"frequency_cm-1": 1140, "symmetry": "A2", "relative_intensity": null, "raman_active": false, "kinetic_energy": "O 86%", "motion": "stretches P–O"}, {"frequency_cm-1": 1140, "symmetry": "E (⊥ c)", "relative_intensity": 11, "raman_active": true, "kinetic_energy": "O 83%, P 17%", "motion": "stretches P–O"}, {"frequency_cm-1": 1152, "symmetry": "A1 (∥ c)", "relative_intensity": 27, "raman_active": true, "kinetic_energy": "O 66%, P 34%", "motion": "stretches P–O antisymmetrically"}, {"frequency_cm-1": 1156, "symmetry": "E (⊥ c)", "relative_intensity": 45, "raman_active": true, "kinetic_energy": "O 64%, P 36%", "motion": "stretches P–O antisymmetrically"}, {"frequency_cm-1": 1216, "symmetry": "A2", "relative_intensity": null, "raman_active": false, "kinetic_energy": "O 72%, P 28%", "motion": "stretches P–O antisymmetrically"}, {"frequency_cm-1": 1249, "symmetry": "A1 (∥ c)", "relative_intensity": 2, "raman_active": true, "kinetic_energy": "O 71%, P 29%", "motion": "stretches P–O antisymmetrically"}, {"frequency_cm-1": 1291, "symmetry": "A2", "relative_intensity": null, "raman_active": false, "kinetic_energy": "O 66%, P 34%", "motion": "stretches P–O antisymmetrically"}]}}, "structure": {"cell": {"a": 8.667, "c": 22.494}, "sites": [["Sn", "6a", 0, 0, -0.0002], ["Ta", "6a", 0, 0, 0.212], ["P", "18b", 0.002, 0.2861, 0.1046], ["O", "18b", 0.0377, 0.2012, 0.7609], ["O", "18b", 0.0401, 0.2094, 0.0498], ["O", "18b", 0.1566, 0.4716, 0.1138], ["O", "18b", 0.1674, 0.4683, 0.826]], "relaxed_in": "r²SCAN", "starting_structure": "a calculated one from the Materials Project"}, "ground_state": {"method": "r²SCAN", "program": "dft", "energy_above_hull_meV_per_atom": 0, "magnetic_order": "none"}, "notes_on_the_results": {"notes": ["No line or strength counts as a value, since the structure is unstable.", "The Born charges, as means over directions and each element's atoms, are 4.54 for Sn, 6.83 for Ta, 4.31 for P and −2.03 for O. A line's dipole needn't follow from the mean Born charges, since their principal values run from 3.30 to 5.51 for P and from −5.00 to −0.95 for O.", "An imaginary frequency means that in r²SCAN the crystal would distort along that vibration. Moving the atoms along the vibration at 48i cm⁻¹ would lower the space group to R3."]}, "run_times": {"this_property": ["r²SCAN DFPT Γ-point phonons, permittivity and Born charges with their ground state (34 atoms, 25 k-points, further k-points of its own for the field's response): 1.9 min on 16 vCPUs (Intel Xeon)."]}}